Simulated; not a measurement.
{"formula": "SrCaSnN", "space_group": "Cmcm", "property": "orbital make-up of the electronic states", "method": {"name": "r²SCAN, with Löwdin's projections of the states", "program": "our DFT code", "known_error": "In our tests on 61 crystals, our DFT code and VASP agreed within 0.05 eV on a centre and 1 point on a share nine times in ten, but another choice of orbitals often changes a share by 10 to 60% of itself, and typically moves a centre by 0.1 eV, or by 0.3 for an early metal's d and 0.7 for a metal's p."}, "notes": ["Our DFT code projects the states on free atoms' orbitals, made orthogonal by Löwdin's method, and our own script averages over energy, so counts and shares are approximate.", "A shell's centre is the mean energy of the middle 80% of its filled states, over all its element's atoms, and its marks are the means around their 10% and 90% points. Its count includes its share of the bonds, so a formally empty shell has one too.", "What a shell has below the lowest energy that is counted, as in the 2s bands of N, O and F, is left out, so its count can be short.", "Energies are from the Fermi level, and states are counted down to −12 eV, or −17 for Sn 5s. A shell may have gaps between its marks, so its centre is a mean and needn't be a level. Weight in a distant band can pull a mark far out, and the centre too.", "Densities of states are of both spins, and are converged to about 5%, except beside narrow peaks and in dips. Those at the Fermi level are averaged over about 0.1 eV, so beside a steep edge they take in its tail.", "The rest of the states lies in shells that aren't named, such as most elements' outer s, or in no orbital, as between the atoms. Most metals' empty p shells aren't projected on, so their neighbours' counts and shares take in part of that weight.", "The empty d shells of Sr and Ca are projected on for the shares, and not for the counts.", "The d shells of Sr and Ca are wide enough to take in part of the neighbours' states, so their weight at the Fermi level can be too high.", "These states are calculated without spin–orbit coupling, which would split Sn 5p."], "values": {"filled_shells": {"Sn 5s": {"electrons_per_atom": 1.6, "centre_eV": -7.21, "lower_mark_eV": -9.0, "upper_mark_eV": -3.8}, "Sn 5p": {"electrons_per_atom": 3.0, "centre_eV": -2.17, "lower_mark_eV": -5.5, "upper_mark_eV": -0.7}, "N 2p": {"electrons_per_atom": 4.8, "centre_eV": -1.21, "lower_mark_eV": -2.1, "upper_mark_eV": -0.8}}, "states_at_the_fermi_level_per_eV_per_atom": 0.15, "mean_states_per_eV_per_atom_in_ranges_from_the_fermi_level": {"−1.5 to 0 eV": 0.86, "−0.3 to 0 eV": 0.18, "0 to 0.3 eV": 0.15, "0 to 1.5 eV": 0.18}, "shares_at_the_fermi_level_percent": {"Sn 5p": 58, "N 2p": 16, "Sr 4d": 12, "Sn 5s": 5, "Ca 3d": 4, "the rest": 5}, "states_at_the_fermi_level_per_eV_per_atom_of_its_element": {"Sr 4d": 0.073, "Ca 3d": 0.021, "Sn 5s": 0.031, "Sn 5p": 0.35, "N 2p": 0.094}}, "structure": {"cell": {"a": 3.7, "b": 21.02, "c": 4.893}, "sites": [["Sr", "4c", 0, 0.1194, 0.25], ["Ca", "4c", 0, 0.2778, 0.25], ["Sn", "4c", 0, 0.4592, 0.25], ["N", "4c", 0, 0.7022, 0.25]], "relaxed_in": "r²SCAN", "starting_structure": "a calculated one, made by putting other elements into a structure from the Materials Project or the Crystallography Open Database and relaxing it with the learned potential PET-OMat"}, "ground_state": {"method": "r²SCAN", "program": "our DFT code", "energy_above_hull_meV_per_atom": 38, "magnetic_order": "none"}, "notes_on_the_results": {"notes": ["Within 1.5 eV of the Fermi level the density of states, per eV and atom and averaged over about 0.1 eV, is highest (2.61) at −1.00 eV. It stays above half of that from −1.18 to −0.83 eV. Within 1.5 eV of the Fermi level it is lowest (0.11) at +0.60 eV."]}, "run_times": {"this_property": ["Our DFT code, r²SCAN single point with density of states, 2 runs (8 atoms, 700 k-points, 4,536-point k-mesh for the density of states): 37 to 41 s each on 16 vCPUs (AMD EPYC).", "Of these, the runs added for the analysis of the shells (methods run: r²SCAN) used 11 vCPU-minutes.", "Of these, the runs added for the analysis of the Fermi level (methods run: r²SCAN) used 9.9 vCPU-minutes.", "A calculation may also rest on runs that weren't added for it."]}}